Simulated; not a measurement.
{"formula": "YMgSi2", "space_group": "Pnma", "property": "orbital make-up of the electronic states", "method": {"name": "r²SCAN, with Löwdin's projections of the states", "program": "our DFT code", "known_error": "In our tests on 61 crystals, our DFT code and VASP agreed within 0.05 eV on a centre and 1 point on a share nine times in ten, but another choice of orbitals often changes a share by 10 to 60% of itself, and typically moves a centre by 0.1 eV, or by 0.3 for an early metal's d and 0.7 for a metal's p."}, "notes": ["Our DFT code projects the states on free atoms' orbitals, made orthogonal by Löwdin's method, and our own script averages over energy, so counts and shares are approximate.", "A shell's centre is the mean energy of the middle 80% of its filled states, over all its element's atoms, and its marks are the means around their 10% and 90% points. Its count includes its share of the bonds, so a formally empty shell has one too.", "Energies are from the Fermi level, and states are counted down to −17 eV. A shell may have gaps between its marks, so its centre is a mean and needn't be a level. Weight in a distant band can pull a mark far out, and the centre too.", "Densities of states are of both spins, and are converged to about 5%, except beside narrow peaks and in dips. Those at the Fermi level are averaged over about 0.1 eV, so beside a steep edge they take in its tail.", "The rest of the states lies in shells that aren't named, such as most elements' outer s, or in no orbital, as between the atoms. Most metals' empty p shells aren't projected on, so their neighbours' counts and shares take in part of that weight.", "The d shell of Y is wide enough to take in part of the neighbours' states, so its weight in the filled states and at the Fermi level can be too high."], "caution": "The crystal's structure or ground state is in some doubt; see the notes after the results.", "structure": {"cell": {"a": 7.962, "b": 3.751, "c": 10.596}, "sites": [["Y", "4c", 0.1281, 0.25, 0.145], ["Mg", "4c", 0.4969, 0.25, 0.8906], ["Si", "4c", 0.165, 0.25, 0.8188], ["Si", "4c", 0.2508, 0.25, 0.4434]], "relaxed_in": "r²SCAN", "starting_structure": "a calculated one from the Alexandria database"}, "values": {"filled_shells": {"Y 4d": {"electrons_per_atom": 2.4, "centre_eV": -2.71, "lower_mark_eV": -7.6, "upper_mark_eV": -0.5}, "Si 3p": {"electrons_per_atom": 3.3, "centre_eV": -3.82, "lower_mark_eV": -7.6, "upper_mark_eV": -1.4}}, "states_at_the_fermi_level_per_eV_per_atom": 0.26, "mean_states_per_eV_per_atom_in_ranges_from_the_fermi_level": {"−1.5 to 0 eV": 0.28, "−0.3 to 0 eV": 0.24, "0 to 0.3 eV": 0.33, "0 to 1.5 eV": 0.48}, "shares_at_the_fermi_level_percent": {"Y 4d": 37, "Si 3p": 36, "the rest": 27}, "states_at_the_fermi_level_per_eV_per_atom_of_its_element": {"Y 4d": 0.38, "Si 3p": 0.19}}, "ground_state": {"method": "r²SCAN", "program": "our DFT code", "energy_above_hull_meV_per_atom": 80, "magnetic_order": "none"}, "notes_on_the_results": {"notes": ["Within 1.5 eV of the Fermi level the density of states, per eV and atom and averaged over about 0.1 eV, is highest (0.63) at +1.10 eV. Within 1.5 eV of the Fermi level it is lowest (0.14) at −1.20 eV.", "The remaining notes are on the crystal's structure and ground state.", "Another structure of this formula, one built by analogy with a form of CeMgSi₂, in space group I4_1/amd, lies 40 meV per atom below the crystal."]}, "run_times": {"this_property": ["Our DFT code, r²SCAN single point with density of states (16 atoms, 200 k-points, 1,134-point k-mesh for the density of states): 68 s on 16 vCPUs (Intel Xeon)."]}}